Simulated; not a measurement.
{"formula": "LaNpO5", "space_group": "C2/c", "property": "refractive index and optical absorption", "method": {"name": "r²SCAN with spin–orbit coupling, by independent particles, with the shift that would give HSE06's gap without the coupling, and without excitons, local fields or phonons", "program": "dft", "known_error": "In our tests it missed 15 measured gaps of compounds of Tl, Pb or Bi by 0.4 eV on average, mostly too low, and eight refractive indices were 4% too high."}, "notes": ["Each transition is smeared by 0.1 eV, which limits how well an onset is placed.", "The remaining notes are on the crystal's structure and ground state.", "Where empty 5f levels set the gap, that in r²SCAN can be far narrower than a hybrid functional's, and we haven't tested it against measurement.", "With spin–orbit coupling a gap in r²SCAN is usually too narrow, so it needn't be nearer the real one than the gap without."], "structure": {"cell": {"a": 9.521, "b": 6.738, "c": 8.246, "beta": 115.68}, "sites": [["La", "4e", 0, 0.4559, 0.25], ["Np", "4a", 0, 0, 0], ["O", "4e", 0, 0.0969, 0.25], ["O", "8f", 0.0049, 0.2932, 0.9678], ["O", "8f", 0.2185, 0.0082, 0.6112]], "relaxed_in": "r²SCAN", "starting_structure": "a guess, made by putting other elements into another crystal's structure, and relaxing or resizing it with learned potentials"}, "values": {"refractive_index_at_long_wavelengths": 2.07, "electronic_permittivity": 4.3, "refractive_index_at_589_nm": 2.16, "refractive_index_at_589_nm_by_polarisation": {"at 3° from c": 2.1, "nearly perpendicular to the bc plane": 2.15, "along b": 2.23}, "birefringence_at_long_wavelengths": 0.13, "birefringence_at_589_nm": 0.129, "abbe_number": null, "onset_of_direct_absorption_at_1_per_μm_eV": 2.93, "onset_above_band_gap_eV": 0.24, "onset_of_direct_absorption_at_10_per_μm_eV": 3.94, "direct_absorption_at_589_nm_per_μm": 0, "efficiency_of_an_ideal_solar_cell_0.5_μm_thick_by_direct_absorption_percent": 5.4}, "ground_state": {"method": "r²SCAN", "program": "dft", "energy_above_hull_meV_per_atom": 9, "magnetic_order": "none"}, "notes_on_the_results": {"notes": ["Every transition is moved up by 1.66 eV, which without the coupling would make the least direct gap 3.07 eV, as in HSE06. The coupling narrows r²SCAN's least direct gap by 0.36 eV, to 1.05 eV, which the shift makes 2.71 eV. It narrows r²SCAN's band gap by 0.37 eV, and the same change turns the 3.06 eV in HSE06 into 2.69 eV.", "Some polarisation reaches 1 per μm at 2.89 eV, and at 3.15 eV all of them do, a spread of 0.26 eV. The first polarisation lies at 41° from c and the last along b, 90° apart.", "Up to 10 eV, the mean ε₂, smoothed by 0.1 eV, has peaks of 2.9 at 4.8 eV, 3.3 at 5.7 eV, 4.6 at 7.7 eV and 4.2 at 9.2 eV.", "The mean index rises by 0.0810 from 656 to 486 nm, for an Abbe number of 14.3, which doesn't count, since the crystal absorbs at or near those wavelengths.", "Sunlight (AM1.5G) offers 4.1 mA/cm² above the band gap of 2.69 eV, of which a film 500 nm thick on a mirror, with no reflection at its front, absorbs 2.5. With only the radiative loss of a perfect absorber with that gap, a film's efficiency would be 5.4%. That is as uncertain as the absorption near the edge.", "Without the coupling, by the same functional and shift, absorption would reach 1 per μm at 3.29 eV, which is 0.23 eV above its band gap of 3.06 eV; the spread between polarisations would be 0.67 eV; the index at 589 nm would be 2.16; the Abbe number would be 16.8; a film's efficiency would be 2.3%.", "With an empty 5f shell, the real absorption can begin far under HSE06's gap. UO₃'s begins about 1 eV under it (Wei et al., Chem. Sci. 16, 6744, 2025), and uranyl salts absorb from 2.5 eV (Skrodzki et al., Sci. Rep. 8, 11629, 2018), though our HSE06 gives UO₂F₂ a gap of 5.0 eV. The shift exceeds the unshifted direct gap with the coupling, so the strength of the absorption near the edge is uncertain. r²SCAN misplaces the f levels of La and Np, so the transitions from or to them are unreliable."]}, "run_times": {"this_property": ["r²SCAN single point (14 atoms, 45 k-points): 22 s on 4 vCPUs (Intel Xeon).", "HSE06 single point with band energies (14 atoms, 64 k-points, bands at 6 k-points): 4.3 min on 16 vCPUs (Intel Xeon).", "r²SCAN+SOC single point with band energies (14 atoms, 45 k-points, with a search for the band edges over many further k-points): 2.6 min on 16 vCPUs (Intel Xeon).", "r²SCAN+SOC single point with independent-particle optics (14 atoms, 60 k-points, 1,620-point k-mesh for the optics, 194 empty bands): 44 min on 32 vCPUs (Intel Xeon).", "r²SCAN single point with independent-particle optics (14 atoms, 60 k-points, 1,620-point k-mesh for the optics, 97 empty bands): 5.2 min on 16 vCPUs (Intel Xeon).", "r²SCAN single point with independent-particle optics (14 atoms, 75 k-points, 97 empty bands, k·p interpolation between the k-points): 10 min on 4 vCPUs (Intel Xeon).", "Together these used 27 vCPU-hours."]}}